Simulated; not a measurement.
{"formula": "CrNbF6", "space_group": "I4/mmm", "property": "band gap and magnetic moments under pressure", "method": {"name": "r²SCAN+U (U = 1 eV on Cr), from cells of slightly less and more volume with the shape and atoms relaxed, at 0 K", "program": "dft", "known_error": "In our tests of r²SCAN on nine mostly stiff crystals without moments, the gap's dE/d ln V was on average 1.0 eV from the measured one and its dE/dP 7 meV per GPa, though a soft crystal's error per GPa can be many times that, and those tests say nothing of a magnet's slopes."}, "notes": ["The remaining notes are on the crystal's structure and ground state.", "A real form can lie above another if it is made at high pressure or temperature. DFT can also misrank two forms, as r²SCAN puts rutile above anatase, and hcp Co above bcc.", "r²SCAN+U can choose the wrong magnetic order, or give one to a crystal that really has none."], "caution": "Some of these results are doubtful; see the notes after them.", "structure": {"cell": {"a": 5.659, "c": 8.593}, "sites": [["Cr", "2a", 0, 0, 0], ["Nb", "2b", 0, 0, 0.5], ["F", "4e", 0, 0, 0.2776], ["F", "8h", 0.2474, 0.2474, 0]], "relaxed_in": "r²SCAN+U (U = 1 eV on Cr)", "starting_structure": "a calculated one from the Materials Project"}, "values": {"gap_slope_with_pressure_meV_per_GPa": -31.2, "gap_slope_with_log_volume_eV": 1.64, "least_direct_gap_slope_with_log_volume_eV": 1.61, "log_moment_slope_with_log_volume": 0.15, "hydrostatic_bulk_modulus_GPa": 52.6}, "ground_state": {"method": "r²SCAN+U", "program": "dft", "energy_above_hull_meV_per_atom": 41, "band_gap_eV": 0.93, "magnetic_order": "antiferromagnetic"}, "notes_on_the_results": {"notes": ["With 2% less and more volume (steps of 0.02 in ln V), and the shape and atoms relaxed, in the same magnetic order, the pressure changes by +1.17 and −0.94 GPa, which is a bulk modulus of 52.6 GPa. Each 1% of volume changes a by 0.17% and c by 0.66%.", "The r²SCAN+U gap changes by −32 meV when squeezed and by +34 meV when stretched, so dE/d ln V is 1.64 eV and dE/dP is −31.2 meV per GPa.", "The least direct gap changes by −31 meV when squeezed and by +34 meV when stretched, so its dE/d ln V is 1.61 eV and its dE/dP is −30.7 meV per GPa.", "The integral of the spin density's size, which is 0.62 μB per atom, changes by −0.30% when squeezed and by +0.28% when stretched, so d ln m/d ln V is 0.15.", "Its elastic constants didn't settle whether the structure is mechanically stable, and these results are for it with its symmetry kept.", "The remaining notes are on the crystal's structure and ground state.", "Another structure of this formula, one built by analogy with a form of NbVF₆, in space group P-1, lies 9 meV per atom below the crystal.", "The crystal has moments on Nb, which has no U, and in our tests on such compounds the gap in r²SCAN+U was typically a third of HSE06's."]}, "run_times": {"this_property": ["r²SCAN+U relaxation in a fixed cell, 7 runs (16 atoms, 150 k-points, spin-polarised): from 7 s (1 step) to 16 s (4 steps) on 16 vCPUs (AMD EPYC), summing to 84 s.", "r²SCAN+U single point with band energies, 3 runs (16 atoms, 150 k-points, bands at 17 k-points, spin-polarised): 8 to 13 s each on 16 vCPUs (AMD EPYC), summing to 30 s.", "Together these used 30 vCPU-minutes."]}}